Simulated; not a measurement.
{"formula": "Tl6SeI4", "space_group": "P4/mnc", "property": "relaxed structure and ground state", "method": {"name": "r²SCAN+rVV10", "program": "dft", "spin_orbit_shift_from": {"band gap": "r²SCAN+rVV10+SOC", "formation energy": "r²SCAN+rVV10+SOC"}, "in_general": "The crystal is relaxed with density functional theory in a plane-wave PAW code, using r²SCAN+rVV10, with spin. That is r²SCAN, a meta-GGA functional, with the nonlocal rVV10 term for dispersion forces. DFT starts from a learned potential's guess (PET-MAD or PET-OMat) where that lies near the starting structure, and from the starting structure too where the guess goes far. A few collinear magnetic orders are tried wherever a moment survives, and the relaxation keeps the starting symmetry unless such an order lowers it. All this is at 0 K, for perfectly ordered crystals, without zero-point energy, spin–orbit coupling or a Hubbard U."}, "caution": "Some of these results are doubtful; see the notes after them.", "values": {"volume_Å3_per_atom": 36.71, "density_g_per_cm3": 7.46, "formation_energy_eV_per_atom": -0.656, "cohesive_energy_eV_per_atom": 2.71, "band_gap_eV": 1.67, "least_direct_gap_eV": 1.67, "formation_energy_with_spin_orbit_eV_per_atom": -0.576, "band_gap_with_spin_orbit_eV": 1.43, "magnetic_order": "none"}, "structure": {"cell": {"a": 9.126, "c": 9.696}, "sites": [["Tl", "4e", 0, 0, 0.3064], ["Tl", "8h", 0.1106, 0.3181, 0], ["Se", "2a", 0, 0, 0], ["I", "8g", 0.1632, 0.6632, 0.25]], "relaxed_in": "r²SCAN+rVV10", "starting_structure": "a measured one from the Crystallography Open Database", "before_relaxation": {"space_group": "P4/mnc", "cell": {"a": 9.178, "c": 9.675}, "sites": [["Tl", "4e", 0, 0, 0.3054], ["Tl", "8h", 0.1095, 0.317, 0], ["Se", "2a", 0, 0, 0], ["I", "8g", 0.163, 0.663, 0.25]]}}, "measured": ["Measured at an unlisted temperature: a = 9.178 Å and c = 9.675 Å (Johnsen et al., Journal of the American Chemical Society, 2011; COD 4106340). The relaxed volume is 0.9% smaller. In the measured cell, the relaxed fractional coordinates put every atom within 0.02 Å of its measured place."], "notes_on_the_results": {"notes": ["Relaxed Tl₆SeI₄: space group P4/mnc, 22 atoms in the primitive cell, 36.71 Å³ per atom, 7.46 g/cm³", "Neighbours: Tl1 has 1 Se at 2.97 Å, 4 I at 3.46 Å and 1 Tl at 3.75 Å. Tl2 has 1 Se at 3.07 Å, 6 I (2 at 3.48, 2 at 3.49 and 2 at 4.00 Å) and 1 Tl at 3.89 Å. Se has 6 Tl (2 at 2.97 and 4 at 3.07 Å). I has 8 Tl (6 at 3.46 to 3.49 and 2 at 4.00 Å).", "Formation energy: −0.656 eV per atom, from hcp Tl (space group P6_3/mmc), trigonal Se (space group P3_121) and solid I₂ (space group Cmce).", "Magnetism: no moments survive from a start with parallel spins.", "Band gap (r²SCAN+rVV10): 1.67 eV, direct, at Γ.", "Band gap in r²SCAN+rVV10, with spin–orbit coupling: 1.43 eV, against 1.67 eV without it. The edges weren't searched for, so the gap with it may be narrower. With it the gap is direct, or nearly so.", "In r²SCAN+rVV10 the coupling raises the formation energy by 0.080 eV per atom, to −0.576."], "on_the_method": {"caveats": ["The edges weren't searched for, so the gap with spin–orbit coupling may be narrower. With it the gap is direct, or nearly so."]}}, "run_times": {"this_calculation": ["r²SCAN+rVV10 single point (22 atoms, 3×3×3 k-mesh, spin-polarised): 12 s on 16 vCPUs (AMD EPYC).", "r²SCAN+rVV10 single point (22 atoms, 8 k-points): 11 s on 4 vCPUs (AMD EPYC).", "r²SCAN+rVV10 relaxation, 2 runs (22 atoms): 13 s (54 k-points, 3 steps) and 14 s (3×3×3 k-mesh, 6 steps) on 16 vCPUs (AMD EPYC).", "r²SCAN+rVV10 single point with band energies, 2 runs (22 atoms, 3×3×3 k-mesh): 8 s (bands at 5 k-points) and 20 s (bands at 52 k-points) on 16 vCPUs (AMD EPYC).", "r²SCAN+rVV10+SOC single point with band energies (22 atoms, 8 k-points, bands at 9 k-points): 37 s on 16 vCPUs (AMD EPYC).", "Together these used 28 vCPU-minutes."]}}